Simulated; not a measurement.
{"formula": "Rb3SnS3", "space_group": "C2/m", "property": "spin–orbit splittings at the band edges", "method": {"name": "r²SCAN with spin–orbit coupling", "program": "dft", "known_error": "In our tests on 11 semiconductors with no atom heavier than tellurium, r²SCAN's split-off energies were typically 5% under the measured ones (in Carrier and Wei, arXiv:cond-mat/0403409), while its gaps are usually too narrow, and its spin splittings have had only one test against measurement (Sakano et al., arXiv:1205.3005)."}, "notes": ["The bands, and so the gap, were made self-consistent with spin–orbit coupling, with no atom moved.", "The crystal has an inversion, which with time reversal keeps every level twofold, so no band's spins are split.", "Coordinates of k are in the reciprocal axes of the conventional cell.", "The remaining notes are on the crystal's structure and ground state.", "The gap in r²SCAN+rVV10 is typically 20 to 30% too narrow, by our tests."], "values": {"r²SCAN_gap_without_the_coupling_eV": 2.58, "r²SCAN_gap_with_the_coupling_eV": 2.58, "valence_top_at": "near k = (0.12, 1, −0.04)", "conduction_bottom_at": "near k = (0.29, 0, 0.33)", "valence_spin_splitting_meV": 0, "valence_spin_splitting_coefficient_α_eV_Å": 0, "conduction_spin_splitting_meV": 0, "conduction_spin_splitting_coefficient_α_eV_Å": 0}, "structure": {"cell": {"a": 9.146, "b": 12.93, "c": 8.651, "beta": 115.56}, "sites": [["Rb", "4e", 0.25, 0.25, 0], ["Rb", "4h", 0, 0.1658, 0.5], ["Rb", "4i", 0.2847, 0, 0.3159], ["Sn", "4i", 0.374, 0, 0.8347], ["S", "4i", 0.1184, 0, 0.8523], ["S", "8j", 0.099, 0.3477, 0.3093]], "relaxed_in": "r²SCAN+rVV10", "starting_structure": "a calculated one, made by putting other elements into a structure from the Materials Project or the Crystallography Open Database and relaxing it with the learned potential PET-OMat"}, "ground_state": {"method": "r²SCAN+rVV10", "program": "dft", "energy_above_hull_meV_per_atom": 8, "magnetic_order": "none"}, "notes_on_the_results": {"notes": ["Without the coupling, neither edge is a threefold level that lies clear of the other bands, so no split-off energy is given.", "The remaining notes are on the crystal's structure and ground state.", "The crystal lies 8 meV per atom above another structure of this formula, one built by analogy with a form of K₃SnTe₃, in space group P2_1/c."]}, "run_times": {"this_property": ["r²SCAN single point, 2 runs (14 atoms): 10 s (3×3×3 k-mesh) and 28 s (84 k-points) on 4 vCPUs (Intel Xeon).", "r²SCAN single point with band energies, 2 runs (14 atoms, 3×3×3 k-mesh): 6 s (bands at 75 k-points) and 7 s (bands at 34 k-points) on 16 vCPUs.", "r²SCAN single point with band energies (14 atoms, 3×3×3 k-mesh, bands at 20 k-points): 24 s on 4 vCPUs (Intel Xeon).", "r²SCAN+SOC single point with band energies (14 atoms, 3×3×3 k-mesh, with a search for the band edges over many further k-points): 16 s on 16 vCPUs (AMD EPYC).", "Together these used 12 vCPU-minutes."]}}